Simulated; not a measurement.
{"formula": "PdSb4", "space_group": "P2_1/c", "property": "relaxed structure and formation energy", "method": {"name": "r²SCAN+rVV10", "program": "dft"}, "notes": ["A learned potential took the relaxation's first steps, and DFT finished it. No distortion of lower symmetry was looked for, except any that an order of spins or orbitals brings, so the crystal may be unstable against one.", "The values with spin–orbit coupling rest on a further run, with no atom moved. All the others leave it out.", "The hull is built from a list of measured and predicted phases of these elements, in the same method. Most of those were relaxed by a learned potential and then loosely by DFT, which in a few left the potential's cell as it was.", "In our tests the cohesive energies of 22 transition metals missed by 0.4 eV per atom on average, and a compound carries its elements' errors in proportion.", "The states at the Fermi level are averaged over about 0.1 eV.", "A label such as Sb1 counts that element's sites, in the structure's order.", "The formation energy is relative to fcc Pd (ferromagnetic in r²SCAN+rVV10, unlike the real metal; the moments lower that metal by about 10 meV per Pd atom) and rhombohedral Sb.", "Our list of phases has no other structure of this formula, so none was compared."], "values": {"formation_energy_eV_per_atom": -0.133, "energy_above_hull_meV_per_atom": 79, "cohesive_energy_eV_per_atom": 3.26, "band_gap_eV": 0.0, "states_at_fermi_level_per_eV_per_atom": 0.35, "unenhanced_sommerfeld_coefficient_mJ_per_K2_per_mol_of_atoms": 0.84, "density_g_per_cm3": 7.49, "volume_Å3_per_atom": 26.31, "magnetic_order": "none", "formation_energy_with_spin_orbit_eV_per_atom": -0.13, "band_gap_with_spin_orbit_eV": 0.0, "states_at_fermi_level_with_spin_orbit_per_eV_per_atom": 0.36, "dimensions_of_bonding": 3, "is_polar": false, "nearest_neighbours_Å": {"Pd–Sb": 2.71}, "neighbours": {"Pd": "6 Sb (2 at 2.71, 2 at 2.74 and 2 at 2.76 Å) [octahedron, angles 83 to 97°]", "Sb1": "2 Pd at 2.71 and 2.74 Å and 2 Sb at 2.86 and 2.87 Å", "Sb2": "1 Pd at 2.76 Å and 3 Sb (1 at 2.86, 1 at 2.87 and 1 at 2.98 Å)"}, "lowest_mixture_of_other_formulas": [{"formula": "PdSb2", "space_group": "Pa-3", "share_of_atoms": 0.6, "formation_energy_eV_per_atom": -0.353, "structure_is_from": "the Materials Project"}, {"formula": "Sb", "share_of_atoms": 0.4}], "energy_above_that_mixture_meV_per_atom": 79}, "structure": {"cell": {"a": 5.877, "b": 5.817, "c": 7.847, "beta": 101.22}, "sites": [["Pd", "2a", 0, 0, 0], ["Sb", "4e", 0.1961, 0.1871, 0.7465], ["Sb", "4e", 0.3565, 0.6826, 0.0601]], "relaxed_in": "r²SCAN+rVV10", "before_relaxation": {"source": "a calculated one from the Alexandria database", "space_group": "P2_1/c", "cell": {"a": 5.94, "b": 5.916, "c": 7.872, "beta": 101.75}, "sites": [["Pd", "2a", 0, 0, 0], ["Sb", "4e", 0.1956, 0.1845, 0.7462], ["Sb", "4e", 0.3542, 0.6834, 0.0567]]}}, "notes_on_the_results": {"notes": ["No lower state came from starting with parallel or opposed spins."], "on_the_method": {"known_error": "On compounds with a large volume per atom in our tests, it missed measured formation enthalpies by 0.06 eV per atom and volumes by 1.7% on average. Its competing phases and elements may have used any of our builds. Put on one zero, their energies agreed within 0.13 meV per atom in nine of ten, but about one magnetic run in fifty ended in another state."}}, "run_times": {"relaxation_and_ground_state": ["The learned potential PET-MAD, first guess at the structure, which DFT may not use (10 atoms): 13 s on 4 vCPUs (AMD EPYC).", "r²SCAN+rVV10 single point, 4 runs (10 atoms): from 13 s to 16 s (both of those: 120 k-points, light settings) on 4 vCPUs (AMD EPYC), summing to 60 s.", "r²SCAN+rVV10 single point, 8 runs: from 7 s (10 atoms, 120 k-points, spin-polarised, light settings) to 16 s (20 atoms, 60 k-points, spin-polarised, light settings) on 16 vCPUs (AMD EPYC), summing to 93 s.", "r²SCAN+rVV10 relaxation (10 atoms, 150 k-points, 6 steps): 13 s on 16 vCPUs (AMD EPYC).", "r²SCAN+rVV10 single point with band energies (10 atoms, 200 k-points, bands at 226 k-points): 15 s on 16 vCPUs (AMD EPYC).", "r²SCAN+rVV10 single point with density of states (10 atoms, 80 k-points, 640-point k-mesh for the density of states): 10 s on 16 vCPUs (AMD EPYC).", "r²SCAN+rVV10+SOC single point with density of states (10 atoms, 80 k-points, 640-point k-mesh for the density of states): 45 s on 16 vCPUs (AMD EPYC).", "Together these used 52 vCPU-minutes."]}}